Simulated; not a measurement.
{"formula": "Ba2RhPt3Ga4", "space_group": "P-4m2", "property": "relaxed structure and formation energy", "method": {"name": "r²SCAN", "program": "our DFT code", "known_error": "On alloys and other crystals with few anions or none in our tests, it missed measured formation enthalpies by 0.05 eV per atom and volumes by 1.5% on average. Its competing phases and elements may have used any of our builds. Put on one zero, their energies agreed within 0.13 meV per atom in nine of ten, but about one magnetic run in fifty ended in another state."}, "notes": ["A learned potential took the relaxation's first steps, and DFT finished it. No distortion of lower symmetry was looked for, except any that an order of spins or orbitals brings, so the crystal may be unstable against one.", "The values with spin–orbit coupling rest on a further run, with no atom moved. All the others leave it out. In our tests on six compounds, our DFT code and VASP differed by 0.01 eV per atom on average in the coupling's effect on the formation energy.", "The hull is built from a list of measured and predicted phases of these elements, in the same method. Most of those were relaxed by a learned potential and then loosely by DFT, which in a few left the potential's cell as it was.", "In our tests the cohesive energies of 22 transition metals missed by 0.4 eV per atom on average, and a compound carries its elements' errors in proportion.", "The states at the Fermi level are averaged over about 0.1 eV.", "A label such as Pt1 counts that element's sites, in the structure's order.", "The formation energy is relative to bcc Ba, fcc Rh, fcc Pt and α-Ga.", "Our list of phases has no other structure of this formula, so none was compared."], "values": {"formation_energy_eV_per_atom": -0.841, "energy_above_hull_meV_per_atom": 40, "cohesive_energy_eV_per_atom": 4.63, "band_gap_eV": 0.0, "states_at_fermi_level_per_eV_per_atom": 0.38, "unenhanced_sommerfeld_coefficient_mJ_per_K2_per_mol_of_atoms": 0.91, "density_g_per_cm3": 9.97, "volume_Å3_per_atom": 20.69, "magnetic_order": "none", "formation_energy_with_spin_orbit_eV_per_atom": -0.822, "band_gap_with_spin_orbit_eV": 0.0, "states_at_fermi_level_with_spin_orbit_per_eV_per_atom": 0.38, "dimensions_of_bonding": 3, "is_polar": false, "nearest_neighbours_Å": {"Pt–Ga": 2.54, "Rh–Ga": 2.54, "Ba–Ga": 3.4}, "neighbours": {"Ba": "8 Ga (4 at 3.40 and 4 at 3.48 Å), 6 Pt (4 at 3.40 and 2 at 3.42 Å) and 2 Rh at 3.42 Å", "Rh": "4 Ga at 2.54 Å, 4 Pt at 3.12 Å and 4 Ba at 3.42 Å", "Pt1": "4 Ga at 2.54 Å, 4 Rh at 3.12 Å and 4 Ba at 3.42 Å [distorted cuboctahedron]", "Pt2": "5 Ga (4 at 2.58 and 1 at 2.72 Å) and 4 Ba at 3.40 Å", "Ga1 and Ga2": "4 Pt at 2.58 Å, 4 Ga at 3.12 Å and 4 Ba at 3.48 Å", "Ga3": "2 Rh at 2.54 Å, 3 Pt (2 at 2.54 and 1 at 2.72 Å) and 4 Ba at 3.40 Å"}, "lowest_mixture_of_other_formulas": [{"formula": "BaPt2Ga2", "space_group": "P2_1/c", "share_of_atoms": 0.5, "formation_energy_eV_per_atom": -0.92, "structure_is_from": "the Materials Project"}, {"formula": "BaPtGa", "space_group": "P2_13", "share_of_atoms": 0.3, "formation_energy_eV_per_atom": -0.92, "structure_is_from": "OQMD"}, {"formula": "RhGa", "space_group": "Pm-3m", "share_of_atoms": 0.2, "formation_energy_eV_per_atom": -0.727, "structure_is_from": "the Materials Project"}], "energy_above_that_mixture_meV_per_atom": 40}, "structure": {"cell": {"a": 4.415, "c": 10.612}, "sites": [["Ba", "2g", 0, 0.5, 0.246], ["Rh", "1a", 0, 0, 0], ["Pt", "1b", 0.5, 0.5, 0], ["Pt", "2g", 0, 0.5, 0.626], ["Ga", "1c", 0.5, 0.5, 0.5], ["Ga", "1d", 0, 0, 0.5], ["Ga", "2g", 0, 0.5, 0.8819]], "relaxed_in": "r²SCAN", "before_relaxation": {"source": "a calculated one from the Alexandria database", "space_group": "P-4m2", "cell": {"a": 4.455, "c": 10.699}, "sites": [["Ba", "2g", 0, 0.5, 0.2454], ["Rh", "1a", 0, 0, 0], ["Pt", "1b", 0.5, 0.5, 0], ["Pt", "2g", 0, 0.5, 0.6265], ["Ga", "1c", 0.5, 0.5, 0.5], ["Ga", "1d", 0, 0, 0.5], ["Ga", "2g", 0, 0.5, 0.8802]]}}, "notes_on_the_results": {"notes": ["No lower state came from starting with parallel spins."]}, "run_times": {"relaxation_and_ground_state": ["The learned potential PET-MAD, first guess at the structure, which DFT may not use (10 atoms): 14 s on 4 vCPUs (AMD EPYC).", "Our DFT code, r²SCAN single point, 5 runs (10 atoms): from 16 s (192 k-points, light settings) to 35 s (192 k-points, spin-polarised, light settings) on 4 vCPUs (AMD EPYC), summing to 2.2 min.", "Our DFT code, r²SCAN relaxation, 2 runs (10 atoms): 15 s (196 k-points, 6 steps) and 18 s (432 k-points, 5 steps) on 16 vCPUs (AMD EPYC).", "Our DFT code, r²SCAN single point with band energies (10 atoms, 256 k-points, bands at 121 k-points): 22 s on 16 vCPUs (AMD EPYC).", "Our DFT code, r²SCAN single point with density of states (10 atoms, 147 k-points, 1,176-point k-mesh for the density of states): 19 s on 16 vCPUs (AMD EPYC).", "Our DFT code, r²SCAN+SOC single point with density of states (10 atoms, 147 k-points, 1,176-point k-mesh for the density of states): 40 s on 16 vCPUs (AMD EPYC).", "Together these used 40 vCPU-minutes."]}}